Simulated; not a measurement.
{"formula": "AlPSe4", "space_group": "I222", "property": "lattice thermal conductivity", "of": {"temperature_K": 300}, "method": {"name": "the phonons' Boltzmann equation with three-phonon, four-phonon and isotope scattering, and wave-like tunnelling between branches, on forces from r²SCAN+rVV10", "program": "The DFT code, phono3py 4.13 and FourPhonon 1.3, with our own scripts for the force constants", "known_error": "In our test of r²SCAN+rVV10 near 300 K on 14 crystals of layers or chains, and none of molecules, it was typically a factor of 1.4 from the measured value, and mostly too high."}, "notes": ["The crystal is taken as perfectly ordered, and any mixing of its elements on one kind of site, as in a solid solution, would usually lower the conductivity, and greatly if their masses differ widely.", "The conductivity is a mean over directions, for the perfect lattice as it is at 0 K, whether or not that survives to this temperature.", "The force constants were fitted to the forces in 244 randomly displaced supercells, with Born charges found by perturbation theory with r²SCAN.", "Across weak bonds the value is the least sure: in three layered crystals, other random supercells moved it by 11 to 24%, and the ratio of the best direction to the worst by up to 37%.", "The strongest bonds set the cubic forces' share, which says little of a loosely held atom.", "The carriers' medians are weighted by the heat that each mode carries, and that of the free path needn't be the product of the other two. These medians follow whichever modes still carry the heat, so more scattering can raise them.", "The carriers' speed along a direction is only its part that way, and the figures that name no direction are of the mean.", "Branches are counted from the lowest at each wavevector.", "The phonons' mesh has 2,002 wavevectors, and a listed mode's share of the heat is that of all its equivalent wavevectors together. The modes nearest Γ also stand for the longer waves that the mesh misses, so their shares, and those of the lowest frequencies, depend on the mesh. The four-phonon rates are sampled at random, so the lifetime and share of a mode that is scattered mostly that way can be far off.", "Tunnelling between branches is in the conductivity, and is left out of the shares of the heat and of the medians.", "Wavevectors q are in the reciprocal axes of the conventional cell.", "The remaining notes are on the crystal's structure and ground state.", "The gap in r²SCAN+rVV10 is typically 20 to 30% too narrow, by our tests."], "caution": "The crystal's structure or ground state is in some doubt; see the notes after the results.", "structure": {"cell": {"a": 5.965, "b": 6.012, "c": 9.348}, "sites": [["Al", "2a", 0, 0, 0], ["P", "2b", 0.5, 0, 0], ["Se", "8k", 0.2274, 0.287, 0.371]], "relaxed_in": "r²SCAN+rVV10", "starting_structure": "a guess, made by putting other elements into another crystal's structure, and relaxing or resizing it with learned potentials"}, "values": {"conductivity_W_per_m_K": 3.2, "conductivity_by_axis_W_per_m_K": {"a": 8.3, "b": 0.55, "c": 0.78}, "isotopically_pure_conductivity_W_per_m_K": 3.3, "conductivity_in_100_nm_grains_W_per_m_K": 2.6, "conductivity_by_axis_within_one_100_nm_grain_W_per_m_K": {"a": 6.6, "b": 0.46, "c": 0.64}, "frequency_below_which_heat_is_carried_in_100_nm_grains_cm-1": {"50%": 81, "90%": 188}, "percent_of_heat_by_the_lowest_three_branches_in_100_nm_grains": 37, "lattice_thermal_diffusivity_mm2_per_s": 2.4, "isochoric_heat_capacity_MJ_per_m3_K": 1.33, "heat_carriers": {"median_free_path_nm": 17, "median_speed_km_per_s": 3.2, "median_lifetime_ps": 5.2, "percent_of_heat_capacity_that_carries_half_the_heat": 3.3}, "heat_carriers_along_the_best_direction": {"median_speed_km_per_s": 3.5, "median_lifetime_ps": 5.0, "percent_of_heat_capacity_that_carries_half_the_heat": 2.5}, "heat_carriers_along_the_worst_direction": {"median_speed_km_per_s": 1.1, "median_lifetime_ps": 8.9, "percent_of_heat_capacity_that_carries_half_the_heat": 0.68}, "frequency_below_which_heat_is_carried_cm-1": {"50%": 64, "90%": 180}, "percent_of_heat_by_frequency_cm-1": {"0 to 50": 44, "50 to 100": 23, "100 to 150": 16, "150 to 200": 9, "200 to 250": 1, "250 to 300": 0, "300 to 350": 0, "350 to 400": 3, "over 400": 3}, "percent_of_heat_by_branch": {"1": 9, "2": 14, "3": 21, "4": 10, "5": 1, "6": 1, "7 to 18": 44}, "modes_that_carry_the_most_heat": [{"branch": 3, "at": "q = (1/13, 1/11, 0)", "equivalent_wavevectors": 4, "frequency_cm-1": 22, "speed_km_per_s": 5.0, "lifetime_ps": 50, "percent_of_heat": 3.2}, {"branch": 3, "at": "q = (1/13, 0, 0)", "equivalent_wavevectors": 2, "frequency_cm-1": 22, "speed_km_per_s": 5.1, "lifetime_ps": 89, "percent_of_heat": 2.9}, {"branch": 3, "at": "q = (1/13, 1/11, 1/7)", "equivalent_wavevectors": 8, "frequency_cm-1": 23, "speed_km_per_s": 4.5, "lifetime_ps": 24, "percent_of_heat": 2.2}, {"branch": 3, "at": "q = (1/13, 0, 1/7)", "equivalent_wavevectors": 4, "frequency_cm-1": 23, "speed_km_per_s": 4.7, "lifetime_ps": 33, "percent_of_heat": 1.9}, {"branch": 3, "at": "q = (1/13, 2/11, 0)", "equivalent_wavevectors": 4, "frequency_cm-1": 23, "speed_km_per_s": 4.6, "lifetime_ps": 23, "percent_of_heat": 1.0}, {"branch": 2, "at": "q = (1/13, 2/11, 1/7)", "equivalent_wavevectors": 8, "frequency_cm-1": 23, "speed_km_per_s": 3.9, "lifetime_ps": 15, "percent_of_heat": 0.8}, {"branch": 2, "at": "q = (1/13, 3/11, 1/7)", "equivalent_wavevectors": 8, "frequency_cm-1": 24, "speed_km_per_s": 4.3, "lifetime_ps": 11, "percent_of_heat": 0.8}, {"branch": 2, "at": "q = (1/13, 2/11, 2/7)", "equivalent_wavevectors": 8, "frequency_cm-1": 25, "speed_km_per_s": 3.8, "lifetime_ps": 12, "percent_of_heat": 0.6}], "heat_capacity_weighted_anharmonic_linewidth_percent_of_frequency": 2.2, "cubic_forces_at_classical_thermal_displacements_percent_of_harmonic": 16, "four_phonon_percent_of_heat_carrying_phonons_scattering": 19, "tunnelling_percent_of_conductivity": 4}, "ground_state": {"method": "r²SCAN+rVV10", "program": "dft", "energy_above_hull_meV_per_atom": 18, "magnetic_order": "none"}, "notes_on_the_results": {"notes": ["The conductivity would be 34% higher without four-phonon scattering, and 2% lower in the relaxation-time approximation.", "Our own correction for the longest sound waves, which phono3py's mesh samples poorly, gives 4% of the conductivity.", "The grains' walls are taken to scatter every phonon. The conductivity in grains includes 0.12 W/(m K) of tunnelling, which was calculated again with the walls' scattering added to the modes' widths. The values by axis within one grain include tunnelling.", "Tunnelling isn't calculated again for the mean values without four-phonon scattering and with one isotope of each element, but is held at 0.12 W/(m K).", "By the fitted force constants, the lowest optical mode at Γ is 48 cm⁻¹, with 100% of its kinetic energy on Se; and the lowest mode of the waves that double the cell, at q = (0, 1/2, 1/2), is 17 cm⁻¹, moving the atoms mostly along a, with 85% of its kinetic energy on Se. Under 40 cm⁻¹ the fit can be off by tens of cm⁻¹, and can hide a weak instability. A mode can be low because its atoms are heavy, so these shares needn't show which atom is held most loosely.", "A separate calculation of its harmonic spectrum, by frozen waves, found no imaginary mode at its own wavevectors.", "The remaining notes are on the crystal's structure and ground state.", "The crystal lies 18 meV per atom above another structure of this formula, one built by analogy with a form of AlPS₄, in space group P-42c."]}, "run_times": {"this_property": ["Drawing of randomly displaced supercells: 2 s on 4 vCPUs (AMD EPYC).", "r²SCAN+rVV10 single point, 136 runs: from 5 s (24 atoms, 12 k-points) to 24 s (30 atoms, 12 k-points) on 16 vCPUs, summing to 20 min.", "r²SCAN+rVV10 single point, 112 runs: from 7 s (18 atoms, 12 k-points) to 49 s (30 atoms, 6 k-points) on 4 vCPUs, summing to 31 min.", "r²SCAN DFPT permittivity and Born charges with their ground state (6 atoms, 5×5×5 k-mesh, further k-points of its own for the field's response): 16 s on 16 vCPUs (Intel Xeon).", "phono3py and FourPhonon, phonon Boltzmann transport with three-phonon scattering and randomly sampled four-phonon processes, after a fit of force constants to given forces (6 atoms, 2,002 three-phonon q-points): 4.1 min on 16 vCPUs (Intel Xeon).", "Together these used 8.5 vCPU-hours."]}}